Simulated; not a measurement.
{"formula": "NaOsF6", "space_group": "Fm-3m", "property": "Mössbauer parameters", "of": {"nucleus": "189Os"}, "method": {"name": "r²SCAN", "program": "dft", "known_error": "These runs use the DFT code's usual PAW data, as the ground state did."}, "notes": ["The parameters are for atoms at rest. Velocities are for the γ ray of 36.2 keV. The coupling is eQVzz, for the ground level's tabulated quadrupole moment Q of +860 mb (Stone, IAEA, INDC(NDS)-0833, 2021).", "The hyperfine field rests on the calculated magnetic order, leaves out its orbital and dipolar parts, which can be as large, and isn't given as a value. It has hardly been tested at this nucleus, and may be several times off.", "The isomer shift is against a source of ¹⁸⁹Ir, from the density at the nucleus by a straight line that is fitted to the measured shifts of 5 sites. So few sites, none of them in an alloy, make the known error itself unsure, and three of them are complex ions, which we calculated in salts of our own choice. We haven't compared this nucleus's calculated couplings with measured ones.", "Spin–orbit coupling is left out, which can move the gradients at and beside Os. In our tests it moved some heavy elements' by next to nothing, and Bi's in Bi₂Se₃ by over half.", "The gradients are those of the magnetic state, whose order, uneven filling of the orbitals or slight distortion can give a site a gradient or an asymmetry that the structure's symmetry forbids.", "The gradient at Os depends on how its open d shell is filled, which spin–orbit coupling, left out here, can change. In our tests on four salts of Fe with nearly degenerate d orbitals, the splittings were mostly 1.6 to 3 times too large.", "The remaining notes are on the crystal's structure and ground state.", "With spin–orbit coupling a gap in r²SCAN is usually too narrow, so it needn't be nearer the real one than the gap without.", "The magnetic orders were compared without spin–orbit coupling, which is strong on Os, and can change which is lowest.", "r²SCAN can choose the wrong magnetic order, or give one to a crystal that really has none."], "caution": "The crystal's structure or ground state is in some doubt; see the notes after the results.", "values": {"sites": {"Os": {"isomer_shift_mm_per_s": 0.26, "quadrupole_coupling_mm_per_s": -0.01, "Vzz_1e21_V_per_m2": -0.009, "asymmetry": 0, "Vzz_axis": "along ⟨100⟩ (towards a neighbouring F)", "contact_hyperfine_field_T": null}}}, "structure": {"cell": {"a": 8.307}, "sites": [["Na", "4a", 0, 0, 0], ["Os", "4b", 0.5, 0.5, 0.5], ["F", "24e", 0.273, 0, 0]], "relaxed_in": "r²SCAN", "starting_structure": "a calculated one, made by putting other elements into a structure from the Materials Project or the Crystallography Open Database and relaxing it with the learned potential PET-OMat"}, "ground_state": {"method": "r²SCAN", "program": "dft", "energy_above_hull_meV_per_atom": 7, "magnetic_order": "antiferromagnetic"}, "notes_on_the_results": {"notes": ["At Os the calculation gives a contact hyperfine field of size 137.7 T.", "By Löwdin's projections in the DFT code, Os's d orbitals hold 5.32 electrons, and dxy + dx²−y² − (dxz + dyz)/2 − dz² is 0.00, with z along the axis of Vzz. These counts move charge from anions to cations, so they compare only between sites with like neighbours, and to about 0.03 electron. A positive imbalance makes Vzz more positive, but uneven p orbitals, which aren't counted, often outweigh it.", "The structure's symmetry would allow no gradient at Os, but the magnetic order, or a distortion too slight to be shown, breaks that symmetry.", "The remaining notes are on the crystal's structure and ground state.", "The crystal lies 7 meV per atom above another structure of this formula, one built by analogy with a form of LiOsF₆, in space group R-3.", "Without a U, the gap in r²SCAN of a compound with moments on an open d shell can be several times too narrow."]}, "run_times": {"this_property": ["r²SCAN single point with electric field gradients (16 atoms, 216 k-points, spin-polarised): 40 s on 4 vCPUs (Intel Xeon).", "r²SCAN single point (16 atoms, 216 k-points, spin-polarised): 16 s on 16 vCPUs (Intel Xeon).", "Together these used 6.9 vCPU-minutes."]}}